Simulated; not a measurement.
{"formula": "MgMn2Br6", "space_group": "C2/m", "property": "magnetic ground state among collinear orders", "method": {"name": "r²SCAN+U+rVV10 (U = 1.7 eV on Mn)", "program": "dft", "known_error": "On oxides and halides with a U in our tests, it told rightly whether a magnet has a net moment or is an antiferromagnet in 158 of 184, missed measured ordered moments by 0.3 μB on average, and gave an order to 10 of 11 that really have none. Its competing phases and elements may have used any of our builds. Put on one zero, their energies agreed within 0.13 meV per atom in nine of ten, but about one magnetic run in fifty ended in another state."}, "notes": ["The moments are spins alone, and a site's is that within a sphere whose radius is about 0.4 of its atom's shortest bond.", "A label such as Br1 counts that element's sites, in the structure's order.", "In our tests on five chlorides and bromides, the gap in r²SCAN with a U was up to 1.5 eV too narrow."], "caution": "Some of these results are doubtful; see the notes after them.", "structure": {"cell": {"a": 16.757, "b": 3.85, "c": 7.688, "beta": 103.1}, "sites": [["Mg", "2a", 0, 0, 0], ["Mn", "4i", 0.3337, 0, 0.6672], ["Br", "4i", 0.1638, 0, 0.0865], ["Br", "4i", 0.1684, 0, 0.5789], ["Br", "4i", 0.4987, 0, 0.7576]], "relaxed_in": "r²SCAN+U+rVV10 (U = 1.7 eV on Mn)", "starting_structure": "a calculated one from the Alexandria database"}, "values": {"magnetic_order": "antiferromagnetic", "kind_of_order_is_decided_in_this_method": true, "net_moment_μB_per_formula_unit": 0.0, "site_moments_μB": {"Mn": [4.56, -4.56], "Br1": [0.04, -0.04], "Br2": [0.07, -0.07]}, "list_of_orders": [{"order": "the ground state's order (spins opposed in none of the Mn–Mn pairs at 3.86 Å, 3/4 at 6.65 Å and none at 6.68 Å)", "energy_meV_per_magnetic_atom": -1.1}, {"order": "spins opposed in none of the Mn–Mn pairs at 3.86 Å, half at 6.65 Å and none at 6.68 Å", "energy_meV_per_magnetic_atom": -1.1}, {"order": "parallel spins", "energy_meV_per_magnetic_atom": 0}, {"order": "spins opposed in half of the Mn–Mn pairs at 3.86 Å, 1/4 at 6.65 Å and all at 6.68 Å", "energy_meV_per_magnetic_atom": 0.1}]}, "ground_state": {"method": "r²SCAN+U+rVV10", "program": "dft", "energy_above_hull_meV_per_atom": 0}, "notes_on_the_results": {"notes": ["By their coarse meshes of k-points, the list's energies can be several meV off.", "Spins are parallel out to 3.86 Å, and opposed in 3/4 of the Mn–Mn pairs at 6.65 Å and in none at 6.68 Å. The spins form (001) layers 2.5 to 5.0 Å apart, two up and two down.", "This is the lowest state found from 17 collinear starts. The list's distances and energies, per Mn, are from rougher runs with fewer k-points, on the structure relaxed from parallel spins. With the full k-points, and relaxed only where that promised a gain, this state lies 1.0 meV per Mn below parallel spins. Relaxing this order promised next to no gain, so its structure is the one to which the parallel start relaxed. The list leaves out further states, from +0.3 up."]}}